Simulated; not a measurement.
{"formula": "Li2Pd3B", "space_group": "P4_332", "property": "relaxed structure and ground state", "method": {"name": "optB86b-vdW", "program": "VASP 6.6.1", "in_general": "The crystal is relaxed with density functional theory in VASP, a plane-wave PAW code, using optB86b-vdW, a nonlocal van der Waals functional, with spin. DFT starts from a learned potential's guess (PET-MAD or PET-OMat) where that lies near the starting structure, and from the starting structure too where the guess goes far. A few collinear magnetic orders are tried wherever a moment survives, and the relaxation keeps the starting symmetry unless such an order lowers it. All this is at 0 K, for perfectly ordered crystals, without zero-point energy, spin–orbit coupling or a Hubbard U. VASP gives the energies, forces and stresses, and our own optimiser moves the atoms and the cell, with the stress corrected for the finite cutoff."}, "structure": {"cell": {"a": 6.778}, "sites": [["Li", "8c", 0.4454, 0.4454, 0.4454], ["Pd", "12d", 0.125, 0.6944, 0.5556], ["B", "4a", 0.125, 0.125, 0.125]], "relaxed_in": "optB86b-vdW", "starting_structure": "a measured one from the Crystallography Open Database", "before_relaxation": {"space_group": "P4_332", "cell": {"a": 6.753}, "sites": [["Li", "8c", 0.4428, 0.4428, 0.4428], ["Pd", "12d", 0.125, 0.6958, 0.5542], ["B", "4a", 0.125, 0.125, 0.125]]}}, "values": {"volume_Å3_per_atom": 12.98, "density_g_per_cm3": 7.34, "formation_energy_eV_per_atom": -0.439, "band_gap_eV": 0.0, "magnetic_order": "none"}, "measured": ["Measured at an unlisted temperature: a = 6.753 Å (Eibenstein and Jung, Journal of Solid State Chemistry, 1997; COD 1511224). The relaxed volume is 1.1% larger. In the measured cell, the relaxed fractional coordinates put every atom within 0.03 Å of its measured place."], "notes_on_the_results": {"notes": ["Relaxed Li₂Pd₃B: space group P4_332, 24 atoms in the primitive cell, 12.98 Å³ per atom, 7.34 g/cm³", "Neighbours: Li has 3 Li at 2.58 Å and 9 Pd (3 at 2.73 and 6 at 2.85 Å). Pd has 2 B at 2.14 Å (151° apart), 6 Li (2 at 2.73 and 4 at 2.85 Å) and 6 Pd (4 at 2.79 and 2 at 3.00 Å). B has 6 Pd at 2.14 Å.", "Formation energy: −0.439 eV per atom, from bcc Li (space group Im-3m), fcc Pd (space group Fm-3m, ferromagnetic in optB86b-vdW, unlike the real metal) and α-rhombohedral B (space group R-3m).", "Magnetism: no moments. No lower state came from starting with parallel spins.", "Band gap (optB86b-vdW): none, so it is a metal. The density of states at the Fermi level, averaged over about 0.1 eV, is 0.40 per eV per atom."]}, "run_times": {"this_calculation": ["VASP, optB86b-vdW single point, 4 runs (24 atoms): from 37 s (5×5×5 k-mesh, light settings) to 2.1 min (256 k-points) on 32 vCPUs (AMD EPYC), summing to 5.5 min.", "The learned potential PET-OMat, finite-difference Hessian to precondition DFT's relaxation (24 atoms): 9 s on 4 vCPUs (AMD EPYC).", "VASP, optB86b-vdW relaxation (24 atoms, 54 k-points, 3 steps): 3.5 min on 32 vCPUs (AMD EPYC).", "VASP, optB86b-vdW single point with band energies (24 atoms, 128 k-points, bands at 36 k-points): 2.6 min on 32 vCPUs (AMD EPYC).", "Together these used 6.2 vCPU-hours."]}}